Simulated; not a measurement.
{"formula": "V2MoCr", "space_group": "F-43m", "property": "orbital make-up of the electronic states", "method": {"name": "r²SCAN, with Löwdin's projections of the states", "program": "our DFT code", "known_error": "In our tests on 61 crystals, our DFT code and VASP agreed within 0.05 eV on a centre and 1 point on a share nine times in ten, but another choice of orbitals often changes a share by 10 to 60% of itself, and typically moves a centre by 0.1 eV, or by 0.3 for an early metal's d and 0.7 for a metal's p."}, "notes": ["Our DFT code projects the states on free atoms' orbitals, made orthogonal by Löwdin's method, and our own script averages over energy, so counts and shares are approximate.", "A shell's centre is the mean energy of the middle 80% of its filled states, over all its element's atoms, and its marks are the means around their 10% and 90% points. Its count includes its share of the bonds, so a formally empty shell has one too.", "Energies are from the Fermi level, and states are counted down to −17 eV. A shell may have gaps between its marks, so its centre is a mean and needn't be a level. Weight in a distant band can pull a mark far out, and the centre too.", "Densities of states are of both spins, and are converged to about 5%, except beside narrow peaks and in dips. Those at the Fermi level are averaged over about 0.1 eV, so beside a steep edge they take in its tail.", "The rest of the states lies in shells that aren't named, such as most elements' outer s, or in no orbital, as between the atoms. Most metals' empty p shells aren't projected on, so their neighbours' counts and shares take in part of that weight.", "The remaining notes are on the crystal's structure and ground state.", "r²SCAN puts the magnetic metals Cr, Fe and Co too low in energy beside many of their compounds, so one that has been made can seem unstable, most of all where that element is among its competing phases."], "structure": {"cell": {"a": 5.965}, "sites": [["V", "4a", 0, 0, 0], ["V", "4c", 0.25, 0.25, 0.25], ["Mo", "4b", 0.5, 0.5, 0.5], ["Cr", "4d", 0.75, 0.75, 0.75]], "relaxed_in": "r²SCAN", "starting_structure": "a calculated one from the Open Quantum Materials Database"}, "values": {"filled_shells": {"V 3d": {"electrons_per_atom": 3.9, "centre_eV": -1.48, "lower_mark_eV": -3.4, "upper_mark_eV": -0.3}, "Mo 4d": {"electrons_per_atom": 5.4, "centre_eV": -2.4, "lower_mark_eV": -3.8, "upper_mark_eV": -0.8}, "Cr 3d": {"electrons_per_atom": 5.2, "centre_eV": -1.66, "lower_mark_eV": -3.4, "upper_mark_eV": -0.4}}, "states_at_the_fermi_level_per_eV_per_atom": 0.89, "mean_states_per_eV_per_atom_in_ranges_from_the_fermi_level": {"−1.5 to 0 eV": 1.46, "−0.3 to 0 eV": 1.28, "0 to 0.3 eV": 0.63, "0 to 1.5 eV": 0.66}, "shares_at_the_fermi_level_percent": {"V 3d": 56, "Cr 3d": 19, "Mo 4d": 11, "the rest": 14}, "states_at_the_fermi_level_per_eV_per_atom_of_its_element": {"V 3d": 1.0, "Mo 4d": 0.38, "Cr 3d": 0.67}}, "ground_state": {"method": "r²SCAN", "program": "our DFT code", "energy_above_hull_meV_per_atom": 81, "magnetic_order": "none"}, "notes_on_the_results": {"notes": ["Within 1.5 eV of the Fermi level the density of states, per eV and atom and averaged over about 0.1 eV, is highest (1.89) at −0.50 eV. It stays above half of that from −1.43 to −0.03 eV. Within 1.5 eV of the Fermi level it is lowest (0.45) at +0.60 eV.", "The remaining notes are on the crystal's structure and ground state.", "Another structure of this formula, one built by analogy with a form of V₂WMo, in space group Fm-3m, lies 20 meV per atom below the crystal."]}, "run_times": {"this_property": ["Our DFT code, r²SCAN single point with density of states (4 atoms, 10×10×10 k-mesh, 19×19×19 k-mesh for the density of states): 32 s on 4 vCPUs (Intel Xeon)."]}}